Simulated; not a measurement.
{"formula": "EuPb", "space_group": "P4/mmm", "property": "altermagnetism and spin splitting", "method": {"name": "r²SCAN", "program": "dft", "known_error": "Its classing of a given order agreed with a second analysis for all 137 antiferromagnets in our tests, so it is as sure as the calculated order and structure."}, "notes": ["The values leave out spin–orbit coupling.", "The remaining notes are on the crystal's structure and ground state.", "r²SCAN puts Eu's filled 4f levels too high, which narrows the gap of a compound of divalent Eu or closes it, and its volume can be 5% too small.", "r²SCAN can choose the wrong magnetic order in a metal."], "structure": {"cell": {"a": 3.668, "c": 4.643}, "sites": [["Eu", "1a", 0, 0, 0], ["Pb", "1d", 0.5, 0.5, 0.5]], "relaxed_in": "r²SCAN", "starting_structure": "a measured one from the Crystallography Open Database"}, "values": {"is_altermagnet": false, "largest_spin_moment_within_a_sphere_μB": 6.97}, "ground_state": {"method": "r²SCAN", "program": "dft", "energy_above_hull_meV_per_atom": 0, "magnetic_order": "antiferromagnetic"}, "notes_on_the_results": {"notes": ["In the calculated order, spins are parallel out to 3.67 Å, and opposed in all of the Eu–Eu pairs at 4.64 Å and in none at 5.19 Å. The real crystal's pattern can be another.", "It isn't an altermagnet, since a translation takes one spin's atoms to the other's, which makes the two spins' bands the same at every k-point. None of the orders that were searched is one.", "The remaining notes are on the crystal's structure and ground state.", "Spin–orbit coupling takes the ground state's density of states at the Fermi level from 0.42 to 0.52 per eV per atom."]}}